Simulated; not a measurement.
{"formula": "Mg14MnZn", "space_group": "Amm2", "property": "relaxed structure and formation energy", "method": {"name": "r²SCAN", "program": "dft", "known_error": "On magnetic metals in our tests, it missed measured formation enthalpies by 0.08 eV per atom and volumes by 2% on average. Its competing phases and elements may have used any of our builds. Put on one zero, their energies agreed within 0.13 meV per atom in nine of ten, but about one magnetic run in fifty ended in another state."}, "notes": ["A learned potential took the relaxation's first steps, and DFT finished it. No distortion of lower symmetry was looked for, except any that an order of spins or orbitals brings, so the crystal may be unstable against one.", "The hull is built from a list of measured and predicted phases of these elements, in the same method. Most of those were relaxed by a learned potential and then loosely by DFT, which in a few left the potential's cell as it was.", "In our tests the cohesive energies of 22 transition metals missed by 0.4 eV per atom on average, and a compound carries its elements' errors in proportion.", "The states at the Fermi level are averaged over about 0.1 eV.", "A label such as Mg1 counts that element's sites, in the structure's order.", "The formation energy is relative to hcp Mg, antiferromagnetic δ-Mn (lower in r²SCAN than its usual form) and hcp Zn.", "The relaxed crystal is itself among the listed phases, one from the Materials Project.", "r²SCAN can give a metal moments that are too large, or that the real one lacks, and can choose the wrong order."], "caution": "Some of these results are doubtful; see the notes after them.", "values": {"formation_energy_eV_per_atom": 0.023, "energy_above_hull_meV_per_atom": 43, "cohesive_energy_eV_per_atom": 1.77, "band_gap_eV": 0.0, "states_at_fermi_level_per_eV_per_atom": 0.37, "unenhanced_sommerfeld_coefficient_mJ_per_K2_per_mol_of_atoms": 0.88, "density_g_per_cm3": 2.24, "volume_Å3_per_atom": 21.32, "magnetic_order": "ferromagnetic", "kind_of_order_is_decided_in_this_method": true, "net_moment_μB_per_formula_unit": 4.05, "dimensions_of_bonding": 3, "is_polar": true, "nearest_neighbours_Å": {"Mg–Mn": 2.98, "Mg–Zn": 2.98, "Mg–Mg": 3.03}, "neighbours": {"Mg1, Mg2 and Mg5": "12 Mg at 3.10 to 3.21 Å [anticuboctahedron]", "Mg3": "1 Zn at 3.05 Å and 11 Mg at 3.05 to 3.17 Å [anticuboctahedron]", "Mg4": "1 Mn at 3.05 Å and 11 Mg at 3.06 to 3.17 Å [anticuboctahedron]", "Mg6": "8 Mg at 3.03 to 3.17 Å, 2 Mn at 3.07 and 3.19 Å and 2 Zn at 3.10 and 3.15 Å [anticuboctahedron]", "Mg7": "1 Zn at 2.98 Å, 1 Mn at 2.98 Å and 10 Mg at 3.03 to 3.21 Å [anticuboctahedron]", "Mn": "10 Mg at 2.98 to 3.19 Å and 2 Zn at 3.14 Å [anticuboctahedron]", "Zn": "10 Mg at 2.98 to 3.15 Å and 2 Mn at 3.14 Å [anticuboctahedron]"}, "lowest_mixture_of_other_formulas": [{"formula": "Mg", "share_of_atoms": 0.812}, {"formula": "MgMnZn", "space_group": "Imma", "share_of_atoms": 0.188, "formation_energy_eV_per_atom": -0.107, "structure_is_by_analogy": true}], "energy_above_that_mixture_meV_per_atom": 43}, "structure": {"cell": {"a": 10.043, "b": 6.281, "c": 10.814}, "sites": [["Mg", "2a", 0, 0, 0.0007], ["Mg", "2a", 0, 0, 0.5], ["Mg", "4c", 0.255, 0, 0.167], ["Mg", "4c", 0.2524, 0, 0.6665], ["Mg", "4d", 0, 0.2507, 0.7524], ["Mg", "4e", 0.5, 0.2476, 0.7474], ["Mg", "8f", 0.2633, 0.2498, 0.4214], ["Mn", "2b", 0.5, 0, 0.5032], ["Zn", "2b", 0.5, 0, 0.0007]], "relaxed_in": "r²SCAN", "before_relaxation": {"source": "a calculated one from the Alexandria database", "space_group": "Amm2", "cell": {"a": 10.14, "b": 6.267, "c": 10.799}, "sites": [["Mg", "2a", 0, 0, 0], ["Mg", "2a", 0, 0, 0.4998], ["Mg", "4c", 0.2542, 0, 0.1674], ["Mg", "4c", 0.2552, 0, 0.6658], ["Mg", "4d", 0, 0.2499, 0.7521], ["Mg", "4e", 0.5, 0.2486, 0.7461], ["Mg", "8f", 0.2663, 0.2484, 0.4218], ["Mn", "2b", 0.5, 0, 0.503], ["Zn", "2b", 0.5, 0, 0.0012]]}}, "notes_on_the_results": {"notes": ["Another structure of this formula, one from the Materials Project in space group P-6m2, lies 1 meV per atom above the crystal, which counts as a tie, and has nearly the same volume."]}, "run_times": {"relaxation_and_ground_state": ["The learned potential PET-OMat, first guess at the structure, which DFT may not use (16 atoms): 10 s on 4 vCPUs (AMD EPYC).", "r²SCAN single point (16 atoms, 32 k-points, spin-polarised): 39 s on 4 vCPUs (Intel Xeon).", "r²SCAN single point, 14 runs (spin-polarised): from 17 s (16 atoms, 144 k-points, light settings) to 7.0 min (64 atoms, 192 k-points) on 16 vCPUs, summing to 18 min.", "r²SCAN relaxation, 4 runs (spin-polarised, 4 steps): from 31 s (16 atoms, 120 k-points) to 8.9 min (64 atoms, 192 k-points) on 16 vCPUs (Intel Xeon), summing to 14 min.", "r²SCAN single point with band energies (16 atoms, 768 k-points, bands at 133 k-points, spin-polarised): 3.5 min on 16 vCPUs (Intel Xeon).", "Together these used 9.6 vCPU-hours."]}}